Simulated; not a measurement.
{"formula": "Tl2UPuBr8", "space_group": "P2/m", "property": "effective masses", "method": {"name": "r²SCAN+U without spin–orbit coupling or phonons, as the bare bands' conductivity masses, averaged over each edge's carriers at 300 K", "program": "The DFT code and BoltzTraP2 26.3.1"}, "notes": ["A carrier's mass is the harmonic mean over directions.", "The distance to the next band is the least at one k-point, among the states within 0.1 eV of the edge.", "A density-of-states mass is that of one band with both spins which would hold as many carriers.", "The moments are held in their order, which a real crystal may have lost at 300 K. Another order, even of nearly the same energy, can halve or double a heavy mass.", "Values are capped at 50 mₑ. A heavier mass is only rough, and the interpolation's noise can make it far too light.", "These masses can depend strongly on the U, and with the same U two codes differed by a quarter in one of our tests. Real carriers in such a crystal may hop as small polarons, which are left out.", "In reality an actinide's 5f bands are much changed by spin–orbit coupling and by correlation, which are left out, so the figures for any edge that is made of them are only a rough guide.", "Coordinates of k are in the reciprocal axes of the conventional cell.", "The remaining notes are on the crystal's structure and ground state.", "A partly filled 5f shell has several states in r²SCAN, and a calculation can end in one that is up to 0.1 eV per atom above the lowest, with another gap and another ranking of the magnetic orders.", "The ground state's moments on uranium and plutonium are the spins alone, without the orbital moments that spin–orbit coupling brings. The real moments on uranium and plutonium, and their order, may be quite different, or they may vanish.", "r²SCAN puts the filled 5f levels of plutonium too high and the empty ones too low, so the real gap may be much wider than r²SCAN's, as it was by 1.5 to 2 eV in our tests of three dioxides.", "r²SCAN+U can choose the wrong magnetic order, or give one to a crystal that really has none."], "caution": "Some of these results are doubtful; see the notes after them.", "values": {"electron_mass_mₑ": 25, "electron_masses_by_direction_mₑ": {"along [10−1]": 15, "along b": 21, "at 8° from [101]": "over 50"}, "electron_density_of_states_mass_mₑ": 8.9, "effective_density_of_conduction_states_at_300_K_per_cm3": 6.7e+20, "conduction_bottom_at": "zone-boundary point k = (0.5, 0.5, −0.5)", "distance_to_the_next_conduction_band_of_its_spin_eV": 0.14, "distance_to_the_conduction_bottom_of_the_other_spin_eV": 1.75, "hole_mass_mₑ": 24, "hole_masses_by_direction_mₑ": {"along b": 17, "at 5° from [10−1]": 20, "at 2° from [101]": "over 50"}, "hole_density_of_states_mass_mₑ": 7.4, "effective_density_of_valence_states_at_300_K_per_cm3": 5.1e+20, "valence_top_at": "zone-boundary point k = (0, 0.5, 0.5)", "distance_to_the_next_valence_band_of_its_spin_eV": 0.07, "distance_to_the_valence_top_of_the_other_spin_eV": 1.58}, "structure": {"cell": {"a": 6.892, "b": 8.956, "c": 7.739, "beta": 91.34}, "sites": [["Tl", "2i", 0, 0.2514, 0], ["U", "1g", 0.5, 0, 0.5], ["Pu", "1h", 0.5, 0.5, 0.5], ["Br", "2m", 0.2795, 0, 0.1811], ["Br", "2n", 0.2787, 0.5, 0.189], ["Br", "4o", 0.2647, 0.2516, 0.631]], "relaxed_in": "r²SCAN+U (U = 1 eV on uranium)", "starting_structure": "a calculated one from the Alexandria database"}, "ground_state": {"method": "r²SCAN+U", "program": "dft", "energy_above_hull_meV_per_atom": 77, "magnetic_order": "ferromagnetic", "kind_of_order_is_decided_in_this_method": false}, "notes_on_the_results": {"notes": ["Electrons, whose edge lies at the zone-boundary point k = (0.5, 0.5, −0.5): 14.6 mₑ along [10−1], 21.3 along b and 340 at 8° from [101], with a harmonic mean of 25.4. Their density-of-states mass, that of one band with both spins which would hold as many carriers as all their valleys do, is 8.90 mₑ. At the edge's own wavevector, the next band of its spin lies 0.25 eV higher. Among the states within 0.1 eV of the edge, that vertical distance falls to about 0.14 eV. The other spin's edge lies about 1.75 eV higher.", "Holes, whose edge lies at the zone-boundary point k = (0, 0.5, 0.5): 16.8 mₑ along b, 19.7 at 5° from [10−1] and 75 at 2° from [101], with a harmonic mean of 24.3. Their density-of-states mass, that of one band with both spins which would hold as many carriers as all their valleys do, is 7.40 mₑ. At the edge's own wavevector, the next band of its spin lies 0.17 eV lower. Among the states within 0.1 eV of the edge, that vertical distance falls to about 0.07 eV. The other spin's edge lies about 1.58 eV lower.", "HSE06 puts the conduction bottom at Γ, so the electrons' masses may differ from these.", "HSE06 puts the valence top at Γ, so the holes' masses may differ from these.", "The gap of these bands, 0.41 eV, is well under HSE06's, 1.67, so their edges may be other states than the real ones, or have other shapes.", "The remaining notes are on the crystal's structure and ground state.", "The magnetic order is undecided, since the lowest states are too close to rank with confidence."], "on_the_method": {"known_error": "We have no test on magnets or on bands as narrow as its electrons' and holes', whose masses depend strongly on the functional and the U, and whose real carriers often hop as small polarons."}}, "run_times": {"this_property": ["r²SCAN+U single point with band energies, 4 runs (12 atoms, 96 k-points, spin-polarised): from 1.7 min (bands at 40 k-points) to 7.4 min (bands at 320 k-points) on 16 vCPUs (Intel Xeon), summing to 15 min.", "BoltzTraP2, band interpolation and Boltzmann transport (12 atoms, 5 bands, 148 irreducible k-points): 2 s on 4 vCPUs (Intel Xeon).", "Together these used 4.0 vCPU-hours."]}}